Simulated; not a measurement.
{"formula": "Na3GaCr2O6", "space_group": "C2/m", "property": "magnetic ground state among collinear orders", "method": {"name": "r²SCAN+U (U = 1 eV on Cr)", "program": "dft", "known_error": "On oxides and halides with a U in our tests, it told rightly whether a magnet has a net moment or is an antiferromagnet in 158 of 184, missed measured ordered moments by 0.3 μB on average, and gave an order to 10 of 11 that really have none. Its competing phases and elements may have used any of our builds. Put on one zero, their energies agreed within 0.13 meV per atom in nine of ten, but about one magnetic run in fifty ended in another state."}, "notes": ["The moments are spins alone, and a site's is that within a sphere whose radius is about 0.4 of its atom's shortest bond.", "In our tests on oxides, the gap in r²SCAN with a U missed measured ones by 0.5 eV on average, and was about as often too wide as too narrow."], "caution": "Some of these results are doubtful; see the notes after them.", "values": {"magnetic_order": "antiferromagnetic", "kind_of_order_is_decided_in_this_method": true, "net_moment_μB_per_formula_unit": 0.0, "site_moments_μB": {"Cr": [2.46, -2.46]}, "list_of_orders": [{"order": "the ground state's order (spins opposed in all of the Cr–Cr pairs at 2.99 Å, half at 5.56 Å and half at 6.31 Å)", "energy_meV_per_magnetic_atom": -7.4}, {"order": "spins opposed in 2/3 of the Cr–Cr pairs at 2.99 Å, 1/4 at 5.56 Å and all at 6.31 Å", "energy_meV_per_magnetic_atom": -5.9}, {"order": "spins opposed in 2/3 of the Cr–Cr pairs at 2.99 Å, half at 5.56 Å and all at 6.31 Å", "energy_meV_per_magnetic_atom": -5.9}, {"order": "spins opposed in 2/3 of the Cr–Cr pairs at 2.99 Å, 3/4 at 5.56 Å and none at 6.31 Å", "energy_meV_per_magnetic_atom": -5.8}, {"order": "parallel spins", "energy_meV_per_magnetic_atom": 0}]}, "structure": {"cell": {"a": 5.161, "b": 8.939, "c": 5.573, "beta": 107.98}, "sites": [["Na", "2a", 0, 0, 0], ["Na", "4g", 0, 0.3331, 0], ["Ga", "2d", 0, 0.5, 0.5], ["Cr", "4h", 0, 0.1667, 0.5], ["O", "4i", 0.234, 0, 0.6987], ["O", "8j", 0.2323, 0.3339, 0.6987]], "relaxed_in": "r²SCAN+U (U = 1 eV on Cr)", "starting_structure": "a calculated one from the Alexandria database"}, "ground_state": {"method": "r²SCAN+U", "program": "dft", "energy_above_hull_meV_per_atom": 7}, "notes_on_the_results": {"notes": ["By their coarse meshes of k-points, the list's energies can be several meV off.", "Spins are opposed in all of the Cr–Cr pairs at 2.98 Å. The spins form alternating (010) layers, 1.5 to 3.0 Å apart.", "This is the lowest state found from 13 collinear starts. The list's distances and energies, per Cr, are from rougher runs with fewer k-points, on the structure relaxed from parallel spins. With the two compared states relaxed and with the full k-points, this state lies 9.4 meV per Cr below parallel spins. The list leaves out further states, from −5.7 up."]}}